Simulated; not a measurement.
{"material": "amorphous Hf₆₆Si₂₁Al₁₃ oxynitride with 10% N", "nominal_atomic_percent": {"Al": 4.57, "Hf": 23.22, "N": 6.48, "O": 58.34, "Si": 7.39}, "how_its_cells_were_made": "The learned potential PET-MAD-S 1.6 cooled 6 melts of about 100 atoms (starting temperature 4100 to 4400 K) at 89 to 97 K/ps, with its pressure corrected to DFT's, to 45% of their starting temperature, and then to 300 K in a few ps. VASP, in r²SCAN+rVV10 without spin, then relaxed each glass's atoms and volume at 0 K. Springs kept the hot anions from pairing. So fast a quench leaves more disorder than a real glass has, and the composition may really crystallise or unmix.", "cell": "Number 2 of 6. One cell's values scatter about the glass's.", "atoms_in_the_cell": {"Al": 5, "Hf": 23, "N": 7, "O": 59, "Si": 8}, "structure": {"method": "A learned potential's quench, last relaxed in r²SCAN+rVV10 by our DFT code.", "cubic_cell_side_angstrom": 10.837, "positions_angstrom": {"Al": [[8.32, 2.49, 4.03], [8.29, 5.78, 2.56], [6.71, 6.27, 5.4], [3.42, 0.14, 10.38], [6.1, 10.77, 8.85]], "Hf": [[4.5, 4.49, 6.61], [1.1, 9.01, 4.83], [2.59, 2.43, 4.86], [10.59, 4.2, 7.02], [2.01, 1.79, 7.78], [1.67, 0.45, 2.36], [2.97, 8.28, 1.77], [8.06, 7.15, 10.83], [10.3, 1.14, 5.43], [8.1, 9.56, 4.82], [3.45, 3.16, 1.21], [1.67, 5.98, 4.21], [0.79, 5.66, 0.82], [5.28, 0.49, 3.11], [5.46, 6.22, 2.11], [4.65, 7.77, 9.78], [7.85, 2.24, 7.55], [10.49, 8.53, 2.03], [10.06, 9.88, 7.61], [9.32, 0.22, 0.17], [4.62, 8.2, 5.1], [5.92, 4.59, 9.42], [6.44, 1.79, 0.25]], "N": [[1.47, 9.24, 2.85], [2.29, 4.53, 0.05], [4.04, 5.02, 8.6], [4.68, 4.37, 2.58], [7.42, 0.21, 1.18], [8.76, 8.92, 3.08], [9.35, 3.28, 8.39]], "O": [[8.8, 7.17, 9.0], [6.52, 9.79, 3.24], [2.47, 1.12, 0.63], [5.58, 0.59, 7.29], [0.91, 2.67, 6.04], [4.93, 10.35, 4.98], [2.26, 6.39, 2.42], [10.2, 2.38, 3.65], [8.91, 8.95, 0.56], [1.17, 9.08, 7.09], [6.25, 3.58, 7.68], [2.95, 7.87, 8.75], [4.48, 7.72, 3.18], [0.31, 0.73, 7.31], [1.38, 3.98, 8.23], [8.87, 2.86, 5.81], [3.65, 9.29, 0.09], [9.54, 6.62, 1.64], [3.86, 9.33, 6.89], [4.62, 2.16, 4.34], [0.57, 4.61, 2.55], [9.72, 2.16, 0.06], [4.98, 6.43, 5.99], [1.06, 7.66, 0.66], [7.83, 5.94, 6.69], [6.66, 8.18, 1.18], [10.13, 10.17, 9.47], [7.21, 5.61, 1.18], [2.36, 2.45, 2.85], [10.71, 10.69, 1.54], [6.99, 6.26, 3.64], [10.38, 6.13, 7.24], [7.6, 3.5, 10.33], [3.43, 2.88, 6.79], [8.65, 0.39, 6.95], [8.37, 0.75, 4.42], [7.45, 1.01, 9.27], [2.97, 2.49, 9.37], [8.82, 4.3, 3.32], [2.61, 10.64, 8.76], [0.03, 4.76, 4.95], [5.9, 9.09, 9.04], [2.57, 7.59, 5.14], [1.26, 0.63, 4.41], [3.63, 10.41, 2.58], [4.92, 1.69, 1.58], [6.79, 2.58, 3.21], [2.9, 4.54, 5.02], [10.03, 4.82, 10.62], [5.99, 4.29, 5.09], [2.96, 0.71, 6.21], [0.14, 7.45, 4.09], [5.05, 0.7, 10.04], [6.63, 8.16, 5.38], [8.94, 8.36, 6.71], [10.19, 9.93, 5.3], [5.09, 3.47, 10.77], [6.32, 6.51, 9.75], [4.22, 6.84, 0.69]], "Si": [[9.26, 3.49, 10.09], [2.7, 4.14, 9.29], [7.53, 9.43, 1.92], [8.94, 6.88, 7.41], [4.39, 0.0, 6.4], [5.5, 3.48, 3.74], [2.55, 9.18, 7.94], [10.39, 3.99, 3.6]]}}, "density": {"method": "The volume that VASP's r²SCAN+rVV10 gave after the learned potential's quench.", "known_error": "It was 4% from the measured density (root mean square) in 45 oxide glasses and dense films.", "g_per_cm3": 7.19}, "thermal_conductivity": {"method": "Calculated by the harmonic theory of Allen and Feldman, in r²SCAN+rVV10 without spin, by our plane-wave PAW DFT code. That relaxed the cell's atoms again at its volume, to 0.003 eV/Å, and found its force constants by perturbation theory, at 500 eV and Γ. They were interpolated to 4×4×4 wavevectors, with the long-ranged forces of the Born charges. A mode's diffusivity sums its couplings to the others by the heat flux, and we gave that sum's delta function a Gaussian's standard deviation of 1.2 meV, which is four spacings of the lower half of the modes. The modes have Bose–Einstein statistics, and the structure is frozen at every temperature. Anharmonicity, the long free paths of sound waves, any electrons' heat and a film's interfaces are left out.", "known_error": "It usually reads low, and it failed its check on films. For about 55 bulk oxide glasses at room temperature, it gave a median 0.8 of the measured value, and 0.65 to 1.1 for eight in ten. About a quarter of those were measured as diffusivities, which we multiplied by our own heat capacities. For 19 oxide and nitride films the median was 0.8 too, but that range was 0.5 to 1.6, and it predicted the changes between one laboratory's films no better than assuming none. In–Zn and In–Ga–Zn oxides read 0.45 to 0.75, and no oxide of Hf or Zr could be checked. Other temperatures are nearly unchecked, and the cold values can be much lower still, as Si₃N₄'s was at 100 K.", "at_300_k_w_per_m_k": 0.704, "along_x_y_and_z_at_300_k_w_per_m_k": [0.732, 0.706, 0.673], "by_temperature_w_per_m_k": {"100 K": 0.34, "150 K": 0.471, "200 K": 0.572, "250 K": 0.647, "300 K": 0.704, "400 K": 0.778, "500 K": 0.821, "600 K": 0.848}}, "dielectric_response": {"method": "Perturbation theory in r²SCAN+rVV10 by our DFT code, on a shifted 2×2×2 mesh, with the ions' part from the harmonic modes at Γ. One soft mode can dominate that part in a cell.", "known_error": "These weren't themselves checked against measurements. In 356 oxide cells both constants were a median 2% above those of a method in VASP, whose static constant erred by about 25% against measured oxides. That one was 1.6 to 1.8 times too high for five of nine films with much La or Zr, and only 0.4 to 0.6 of the four highest measured constants, those of Nb₂O₅, SrTa₂O₆, LaLuO₃ and a bismuth borate.", "electronic_dielectric_constant": 3.9, "static_dielectric_constant": 15.1, "mean_born_charges_e": {"Al": 2.92, "Hf": 4.75, "N": -2.78, "O": -2.24, "Si": 3.49}}, "run_times": ["r²SCAN+rVV10 relaxation, perturbation theory with a field and Allen–Feldman sums in our DFT code (102 atoms): 767 s on 16 vCPUs (AMD EPYC)."]}